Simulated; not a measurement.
{"formula": "CaNi2RuO6", "space_group": "R3", "property": "electric field gradients and quadrupole couplings", "method": {"name": "r²SCAN+U (U = 2.4 eV on Ni)", "program": "our DFT code", "known_error": "In our tests on 74 crystals, none a known magnet or with a U, 83 quadrupole couplings lay typically 10% from the measured ones, but small ones can be far off, and in four salts with nearly degenerate d orbitals Fe's Mössbauer splittings were mostly 1.6 to 3 times too large."}, "notes": ["The gradients are for atoms at rest. Vzz is the tensor's principal value of largest size. A coupling is the size of eQVzz/h, for the isotope's tabulated quadrupole moment Q (Stone, IAEA, INDC(NDS)-0833, 2021). A site's number counts its element's sites in the structure's order.", "The remaining notes are on the crystal's structure and ground state.", "r²SCAN+U can choose the wrong magnetic order, or give one to a crystal that really has none."], "caution": "Some of these results are doubtful; see the notes after them.", "structure": {"cell": {"a": 5.164, "c": 14.145}, "sites": [["Ca", "3a", 0, 0, 0], ["Ni", "3a", 0, 0, 0.2073], ["Ni", "3a", 0, 0, 0.7217], ["Ru", "3a", 0, 0, 0.5218], ["O", "9b", 0.0046, 0.3258, 0.124], ["O", "9b", 0.0808, 0.7261, 0.2784]], "relaxed_in": "r²SCAN+U (U = 2.4 eV on Ni)", "starting_structure": "a calculated one from the Alexandria database"}, "values": {"sites": {"Ca": {"Vzz_1e21_V_per_m2": 2.52, "asymmetry": 0.09, "isotope": "43Ca", "quadrupole_coupling_size_MHz": 2.49, "highest_NQR_line_MHz": 0.533}, "Ni1": {"Vzz_1e21_V_per_m2": 4.37, "asymmetry": 0.92, "isotope": "61Ni", "quadrupole_coupling_size_MHz": 17.1, "highest_NQR_line_MHz": 9.7}, "Ni2": {"Vzz_1e21_V_per_m2": -2.97, "asymmetry": 0.8, "isotope": "61Ni", "quadrupole_coupling_size_MHz": 11.6, "highest_NQR_line_MHz": 6.41}, "Ru": {"Vzz_1e21_V_per_m2": -3.2, "asymmetry": 0.87, "isotope": "101Ru", "quadrupole_coupling_size_MHz": 35.6, "highest_NQR_line_MHz": 9.61}, "O1": {"Vzz_1e21_V_per_m2": -7.1, "asymmetry": 0.16, "isotope": "17O", "quadrupole_coupling_size_MHz": 4.4, "highest_NQR_line_MHz": 1.31}, "O2": {"Vzz_1e21_V_per_m2": -9.17, "asymmetry": 0.82, "isotope": "17O", "quadrupole_coupling_size_MHz": 5.68, "highest_NQR_line_MHz": 1.55}}}, "ground_state": {"method": "r²SCAN+U", "program": "our DFT code", "energy_above_hull_meV_per_atom": 77, "magnetic_order": "antiferromagnetic", "kind_of_order_is_decided_in_this_method": false}, "notes_on_the_results": {"notes": ["By Löwdin's projections, O1's p orbital along the axis of Vzz holds 1.76 electrons, and the two across it 1.62 each on average; O2's p orbital along the axis of Vzz holds 1.79 electrons, and the two across it 1.59 each on average. These counts move charge from anions to cations, so they compare only between sites with like neighbours, and to about 0.03 electron. In our tests such counts followed large changes of a gradient, but not always those of about 10%.", "The gradient at Ni1 and Ni2 is less sure than the known error says. In our repeats of gradients over 0.3 × 10²¹ V/m² that passed our other checks, our DFT code's and VASP's sizes differed by over a quarter at 17 of 48 sites of Ni and 12 of 44 of Ir, against 4% of all others.", "The gradients are those of the magnetic state, whose order, uneven filling of the orbitals or slight distortion can give a site a gradient or an asymmetry that the structure's symmetry forbids. Where it makes a site's atoms differ, the largest is given. Vzz runs from −7.10 to +5.19 at O1 and from −9.17 to −7.39 at O2. An NQR line leaves out the hyperfine field of that order, which would split it.", "Where the asymmetry is near 1, Vzz's sign and axis say little.", "The remaining notes are on the crystal's structure and ground state.", "The magnetic order is in doubt, since the runs that ranked the orders may have filled the orbitals differently.", "In its magnetic order, a distortion strains the crystal by up to 1.7% and shifts atoms by up to 0.08 Å, which is averaged out in the structure that is given.", "The electrons with a U may settle in several states, and this is the lowest that a search found in this cell.", "The crystal has moments on Ru, which has no U, and in our tests on such compounds the gap in r²SCAN+U was typically a third of HSE06's.", "The ground state leaves out spin–orbit coupling, which is strong on Ru, and can change or remove the moments, and with them the order and any gap."]}, "run_times": {"this_property": ["Our DFT code, r²SCAN+U single point with electric field gradients (20 atoms, 400 k-points, spin-polarised): 4.2 min on 16 vCPUs (AMD EPYC).", "Our DFT code, r²SCAN+U single point (20 atoms, 400 k-points, spin-polarised): 4.9 min on 16 vCPUs (AMD EPYC).", "Together these used 2.4 vCPU-hours."]}}